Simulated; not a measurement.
{"property": "formation energy and charge levels of a defect in a 2D semiconductor or insulator", "host": "monolayer MoTe₂ (2H)", "formula": "MoTe2", "defect": "an interstitial of Be inside the layer", "symbol": "Be_i", "series": ["Interstitials in monolayer MoTe₂, with what is put in changing", "Monolayers with Be as an interstitial, with the host changing"], "method": "Plane-wave PAW DFT in our DFT code, on a free-standing monolayer that repeats only in its plane, with no symmetry and no vibrations. r²SCAN+rVV10 made 89 rough relaxations in a cell of 36 sites at one k-point, from different sites, remade bonds, random moves and net spins, and from the lowest neutral shapes among 120 relaxations in a learned potential. The search had no starts from the learned potential PET-MAD. In 3,051 other cases its starts gave a neutral form over 0.1 eV (4% of a typical gap) below the other first starts' in 1.0%, and such a form of another defect in 2.4%. That test covered only neutral states. r²SCAN+rVV10 relaxed the lowest few at each charge in the main cell of 108 sites at Γ, and HSE06, which has no dispersion here, relaxed the lowest few of those, and each charge's shape at the next. r²SCAN+rVV10 also tried HSE06's lowest. rev-vdW-DF2 relaxed only r²SCAN+rVV10's lowest, or failing that HSE06's. Each of these three functionals has its own lattice, which is held. Forces were brought under 0.025 eV/Å. The charges from −2 to +2 were tried. The screened hybrid is a single point on HSE06's structure. It is r²SCAN with a share of exact exchange that follows the sheet's calculated screening, from 5% at short range to 100% at long range. Spin–orbit coupling is only in the values that name it, which are single points with any moment along the normal. Each listed charge's lowest state in the main cell was tested by our DFT code's search for lower electronic states. A charged cell is corrected to a lone defect by our own form of the dielectric-slab correction (after Komsa and others, Phys. Rev. X 4, 031044), with r²SCAN+rVV10's static polarisabilities and the far atoms' potentials.", "lab_check_and_known_error": "This kind missed its lab check for levels, sites and ionisation energies, and passed it for the type of doping. The levels were measured by tunnelling in Mo and W dichalcogenides on substrates, while these sheets are free, and are themselves uncertain by 0.1 to 0.35 eV. With spin–orbit shifts added, HSE06's one-electron levels missed 21 measured depths by 0.30 eV on average (14% of the gap, against a mark of 10%), mostly by being shallower, and ordered 87% of clearly different pairs rightly. Its charge transition levels missed 12 by 0.29 eV (15%), the screened hybrid's by 0.27 (14%), and both ordered only 55% rightly. HSE06 had the measured type of doping in 24 of 26 cases, and the site, shape or spin in 10 of 14, some of them measured on thicker crystals, and two hosts' ionisation energies missed by 3% on average. Before doubtful measurements were set aside those were 25 of 29, 10 of 15 and, for three hosts, 6%. No formation energy was checked against a measurement. In r²SCAN+rVV10, and mostly in Mo and W dichalcogenides, a cell about twice as large moved formation energies and levels by 0.02 eV on average (under 1% of the mean energy or gap), though a shallow carrier's can move by 0.2. In that functional VASP repeated 49 formation energies to 0.02 eV on average (0.7% of their mean size), and 99 levels to under 0.01 eV (0.3% of the gap). In 59 cases from across this kind, a search with three times the starts found an HSE06 state that was over 0.1 eV lower (4% of a typical gap) at 10 of 195 charges, by up to 0.85 eV, though at none in a Mo or W dichalcogenide.", "definitions": "A defect counts as named while its guests stay near their sites and no other atom leaves its own by most of a bond. Other defects of the same atoms, such as swaps, weren't searched in full. Charge transition levels are thermodynamic, between the lowest shapes and spins found at each charge, and include the weakly screened energy of charging a sheet in vacuum. Of the band gaps, only the screened hybrid's and G₀W₀'s have that energy too, so a level just beyond another method's edge (a negative depth) can be inside a free sheet's gap. The screened hybrid's depths can be a few tenths of an eV too large, as its gap is mostly wider than G₀W₀'s and lacks spin–orbit coupling. A substrate or a dielectric would narrow the gap, and make donors and acceptors shallower. A carrier spreads over the cell if its mean weight on the outer half of the atoms is over 60% of that on all. A charge that is only such a carrier isn't counted, and a method that doesn't hold a charge has no value for its levels. A defect that is positive at mid-gap acts as a donor, and one that is negative as an acceptor, while a neutral one may still be a deep trap. There two charges are given where a level lies within 0.1 eV, and a neutral defect's spread carrier counts as given up. The screening length is 2π times the in-plane polarisability. One-electron levels are Kohn–Sham eigenvalues above that method's valence band, aligned by the far atoms with no charge correction. They're among the ten bands on either side of the last filled one, less those that spread over the cell. Without spin or spin–orbit coupling each holds two electrons. HSE06's solid reservoirs have r²SCAN+rVV10's cells, which are scaled to its own minimum unless they hold layers, chains or molecules. In a limit that is rich in one of the host's elements, the monolayer sets the other's, and no further compound is considered. A method in which the monolayer is unstable against its elements has no such limits. Heights count from the bent sheet, and nearest atoms are in Å from the defect's middle, with z along the normal. Moments are Hirshfeld's. A small v is a vacancy.", "notes": ["Be_i(+1) has another spin within 0.05 eV in HSE06, so its spin is undecided.", "In HSE06 the charge +1 is stable over less than 0.15 eV, which is within the method's error."], "host_values": {"lattice_constants_Å": {"HSE06": [3.512], "r²SCAN+rVV10": [3.54], "rev-vdW-DF2": [3.538]}, "bonds_in_HSE06_Å": {"Mo–Te": [2.7]}, "band_gap_eV": {"HSE06": 1.57, "screened hybrid": 1.9, "r²SCAN+rVV10": 1.17, "rev-vdW-DF2": 1.11, "r²SCAN+rVV10 with spin–orbit coupling": 1.04, "G₀W₀ from r²SCAN, on HSE06's structure": 1.67}, "valence_band_from_the_vacuum_eV": {"HSE06": -5.22, "screened hybrid": -5.4, "r²SCAN+rVV10": -5.08, "rev-vdW-DF2": -5.08, "r²SCAN+rVV10 with spin–orbit coupling": -4.95}, "static_screening_length_in_r²SCAN+rVV10_Å": 67.6, "carriers_trapped_by_the_perfect_sheet": {"about": "In the same cells and methods, the sheet with no defect was searched for a pair of holes or of electrons that traps itself, from joined atoms and broken bonds, and in HSE06 for a single carrier, from a few distortions. A positive depth means that they are lower trapped than in the band, and a negative one that the state is metastable. No barrier to trapping was calculated, and none of this was checked against a measurement.", "states": [{"carriers": "an electron", "structure_in_HSE06": "No bond is made or broken. The largest moment is 0.78 μB, on Mo.", "transition": "(0/-1)", "below_the_conduction_band_eV": {"HSE06": -0.06, "screened hybrid": 0.02}}, {"carriers": "two electrons", "structure_in_HSE06": "No bond is made or broken. The largest moment is 0.80 μB, on Mo.", "transition": "(0/-2)", "below_the_conduction_band_eV": {"HSE06": -0.33, "screened hybrid": -0.24}}]}, "formation_energy_eV_per_formula_unit": {"HSE06": -1.0, "r²SCAN+rVV10": -0.66, "rev-vdW-DF2": -0.53}}, "formation_energy_when_neutral_eV": {"from hcp Be": {"HSE06": 0.9, "r²SCAN+rVV10": 1.08, "rev-vdW-DF2": 1.06}}, "energy_released_as_the_free_neutral_atom_joins_the_sheet_eV": {"HSE06": 2.79, "r²SCAN+rVV10": 2.8, "rev-vdW-DF2": 2.57}, "charge_with_the_Fermi_level_at_mid_gap": {"HSE06": "0", "screened hybrid": "0", "r²SCAN+rVV10": "0", "rev-vdW-DF2": "0"}, "charges_stable_within_the_gap": {"HSE06": [1, 0, -1], "screened hybrid": [1, 0, -1]}, "charge_transition_levels": [{"transition": "(+2/+1)", "from_the_vacuum_eV": {"HSE06": -5.56, "screened hybrid": -5.4, "r²SCAN+rVV10": -5.46, "rev-vdW-DF2": -5.43, "r²SCAN+rVV10 with spin–orbit coupling": -5.45}, "above_the_valence_band_eV": {"HSE06": -0.35, "screened hybrid": 0.0, "r²SCAN+rVV10": -0.38, "rev-vdW-DF2": -0.35, "r²SCAN+rVV10 with spin–orbit coupling": -0.51}, "below_the_conduction_band_eV": {"HSE06": 1.92, "screened hybrid": 1.91, "r²SCAN+rVV10": 1.56, "rev-vdW-DF2": 1.46, "r²SCAN+rVV10 with spin–orbit coupling": 1.55}}, {"transition": "(+1/0)", "from_the_vacuum_eV": {"HSE06": -5.14, "screened hybrid": -5.08, "r²SCAN+rVV10": -5.12, "rev-vdW-DF2": -5.18, "r²SCAN+rVV10 with spin–orbit coupling": -5.1}, "above_the_valence_band_eV": {"HSE06": 0.08, "screened hybrid": 0.32, "r²SCAN+rVV10": -0.05, "rev-vdW-DF2": -0.1, "r²SCAN+rVV10 with spin–orbit coupling": -0.15}, "below_the_conduction_band_eV": {"HSE06": 1.49, "screened hybrid": 1.58, "r²SCAN+rVV10": 1.22, "rev-vdW-DF2": 1.21, "r²SCAN+rVV10 with spin–orbit coupling": 1.19}}, {"transition": "(0/-1)", "from_the_vacuum_eV": {"HSE06": -4.19, "screened hybrid": -4.15, "r²SCAN+rVV10": -4.19, "rev-vdW-DF2": -4.15, "r²SCAN+rVV10 with spin–orbit coupling": -4.17}, "above_the_valence_band_eV": {"HSE06": 1.02, "screened hybrid": 1.25, "r²SCAN+rVV10": 0.89, "rev-vdW-DF2": 0.93, "r²SCAN+rVV10 with spin–orbit coupling": 0.77}, "below_the_conduction_band_eV": {"HSE06": 0.55, "screened hybrid": 0.66, "r²SCAN+rVV10": 0.28, "rev-vdW-DF2": 0.17, "r²SCAN+rVV10 with spin–orbit coupling": 0.26}}, {"transition": "(-1/-2)", "from_the_vacuum_eV": {"HSE06": -3.52, "screened hybrid": -3.48, "r²SCAN+rVV10": -3.53, "rev-vdW-DF2": -3.6, "r²SCAN+rVV10 with spin–orbit coupling": -3.52}, "above_the_valence_band_eV": {"HSE06": 1.7, "screened hybrid": 1.92, "r²SCAN+rVV10": 1.54, "rev-vdW-DF2": 1.48, "r²SCAN+rVV10 with spin–orbit coupling": 1.43}, "below_the_conduction_band_eV": {"HSE06": -0.13, "screened hybrid": -0.02, "r²SCAN+rVV10": -0.37, "rev-vdW-DF2": -0.37, "r²SCAN+rVV10 with spin–orbit coupling": -0.39}, "notes_on_the_results": {"caution": ["In HSE06 and the screened hybrid the perfect sheet's own level for trapped electrons is deeper than this one or within 0.2 eV of it, so in this step the defect holds them little better, if at all."]}}], "agreement_of_the_methods": "HSE06, r²SCAN+rVV10 and rev-vdW-DF2 agree on the sign of the formation energy from the elements, and span 0.18 eV, or 17% of the largest. HSE06, screened hybrid, r²SCAN+rVV10 and rev-vdW-DF2 agree on its charge at mid-gap. From the vacuum, the 4 functionals' (+2/+1) levels span 0.16 eV, or 10% of HSE06's gap. From the vacuum, the 4 functionals' (+1/0) levels span 0.10 eV, or 6% of HSE06's gap. From the vacuum, the 4 functionals' (0/-1) levels span 0.04 eV, or 3% of HSE06's gap. From the vacuum, the 4 functionals' (-1/-2) levels span 0.12 eV, or 8% of HSE06's gap.", "states": [{"charge": 2, "method": "HSE06", "net_spin_μB": 0, "structure": "One Be lies 1.28 Å from the sheet's middle plane, in a hollow, with 3 Te at 2.30 Å and 3 Mo at 2.41 Å.", "Bader_charges_e": ["Be +1.28"], "one_electron_levels_in_the_gap_eV": {"HSE06": ["1.34 (×2): empty, 75% on Mo, 22% on Te", "1.44: empty, 60% on Mo, 33% on Te, 8% on Be"], "r²SCAN+rVV10 with spin–orbit coupling": ["0.83 (×4): empty", "0.96 (×2): empty", "1.03 (×2): empty"]}, "charge_correction_eV": 2.58, "nearest_atoms": ["Be 0.00 0.00 -1.39", "Te 1.92 1.11 -2.00", "Te 0.00 -2.22 -2.00", "Te -1.92 1.11 -2.00", "Mo 0.00 2.06 -0.14", "Mo -1.78 -1.03 -0.15", "Mo 1.78 -1.03 -0.14", "Te 1.75 1.01 1.65", "Te 0.00 -2.02 1.65", "Te -1.75 1.01 1.65", "Te 0.00 4.11 -1.89", "Te -3.56 -2.05 -1.89", "Te 3.56 -2.05 -1.89"], "next_states_found": [{"higher_by_eV": {"HSE06": 0.47}, "net_spin_μB": 0, "structure": "One Be lies in the sheet's middle plane, in a hollow, with 3 Mo at 2.28 and 2.32 (×2) Å and 4 Te at 2.50 Å. Of the host's atoms, these have drawn together: Mo–Mo from 3.51 to 2.95 Å and Mo–Mo from 3.51 to 2.97 Å."}]}, {"charge": 1, "method": "HSE06", "net_spin_μB": 1, "structure": "One Be lies in the sheet's middle plane, in a hollow, with 3 Mo at 2.24 and 2.31 (×2) Å and 4 Te at 2.52 Å. Of the host's atoms, these have drawn together: Mo–Mo from 3.51 to 3.10 Å (×2).", "largest_moments_μB": ["Mo 0.73"], "Bader_charges_e": ["Be +1.38"], "one_electron_levels_in_the_gap_eV": {"HSE06": ["1.23: up, empty, 69% on Mo, 26% on Te, 5% on Be", "0.69: down, empty, 61% on Mo, 32% on Te, 7% on Be", "1.25: down, empty, 70% on Mo, 26% on Te, 5% on Be"], "r²SCAN+rVV10 with spin–orbit coupling": ["0.22: empty", "0.75 (×2): empty"]}, "charge_correction_eV": 0.66, "nearest_atoms": ["Be 0.00 0.00 0.00", "Mo -1.94 -1.12 0.00", "Mo 0.43 2.27 0.00", "Mo 2.18 -0.76 0.00", "Te -1.50 1.11 1.70", "Te 0.21 -1.85 1.70", "Te -1.50 1.11 -1.70", "Te 0.21 -1.85 -1.70", "Te 2.12 1.23 1.84", "Te 2.12 1.23 -1.84", "Mo -3.32 2.17 0.00", "Mo 0.22 -3.96 0.00"], "next_states_found": [{"higher_by_eV": {"HSE06": 0.05}, "net_spin_μB": 3, "structure": "One Be lies in the sheet's middle plane, in a hollow, with 3 Mo at 2.37 Å and 6 Te at 2.65 Å."}, {"higher_by_eV": {"HSE06": 0.1}, "net_spin_μB": 1, "structure": "One Be lies in the sheet's middle plane, in a hollow, with 3 Mo at 2.35 (×2) and 2.37 Å and 6 Te at 2.62 (×2) and 2.67 (×4) Å. Its moments are opposed (a broken-symmetry state), so this isn't a true gap between multiplets."}]}, {"charge": 0, "method": "HSE06", "net_spin_μB": 0, "structure": "One Be lies in the sheet's middle plane, in a hollow, with 3 Mo at 2.16 and 2.33 (×2) Å and 4 Te at 2.51 Å.", "Bader_charges_e": ["Be +1.39"], "one_electron_levels_in_the_gap_eV": {"HSE06": ["1.37: empty, 74% on Mo, 22% on Te"], "r²SCAN+rVV10 with spin–orbit coupling": ["0.87 (×2): empty"]}, "nearest_atoms": ["Be 0.00 0.00 0.00", "Mo -1.87 -1.08 0.00", "Mo 0.47 2.28 0.00", "Mo 2.22 -0.73 0.00", "Te 0.25 -1.83 1.70", "Te -1.46 1.13 1.70", "Te 0.25 -1.83 -1.70", "Te -1.46 1.13 -1.70", "Te 2.16 1.25 1.84", "Te 2.16 1.25 -1.84", "Mo 0.27 -3.92 0.00", "Mo -3.27 2.19 0.00"], "next_states_found": [{"higher_by_eV": {"HSE06": 0.17}, "net_spin_μB": 2, "structure": "One Be lies in the sheet's middle plane, in a hollow, with 3 Mo at 2.30 and 2.33 (×2) Å and 6 Te at 2.66 (×5) and 2.67 Å."}]}, {"charge": -1, "method": "HSE06", "net_spin_μB": 1, "structure": "One Be lies in the sheet's middle plane, in a hollow, with 3 Mo at 2.25 and 2.37 (×2) Å and 4 Te at 2.57 Å.", "largest_moments_μB": ["Mo 0.46", "Mo 0.44", "Mo 0.14", "Mo 0.14", "Mo -0.10", "Mo -0.10", "Mo -0.10"], "Bader_charges_e": ["Be +1.46"], "one_electron_levels_in_the_gap_eV": {"HSE06": ["0.23: up, filled, 62% on Mo, 32% on Te, 7% on Be", "0.28: up, filled, 65% on Mo, 30% on Te, 5% on Be", "0.19: down, filled, 62% on Mo, 34% on Te", "0.28: down, filled, 62% on Mo, 31% on Te, 7% on Be", "1.30: down, empty, 71% on Mo, 23% on Te, 6% on Be"], "r²SCAN+rVV10 with spin–orbit coupling": ["0.13: filled", "0.17: filled", "0.25: filled", "0.29: filled", "0.83: empty"]}, "charge_correction_eV": 0.64, "nearest_atoms": ["Be 0.00 0.00 -0.01", "Mo -1.95 -1.12 0.00", "Mo 2.14 -1.02 0.00", "Mo 0.18 2.37 0.00", "Te 0.12 -1.92 -1.70", "Te 0.12 -1.92 1.70", "Te -1.61 1.08 -1.70", "Te -1.61 1.08 1.70", "Te 1.92 1.11 -1.74", "Te 1.92 1.11 1.74", "Mo 0.13 -4.01 0.00", "Mo -3.41 2.12 0.00"]}, {"charge": -2, "method": "HSE06", "net_spin_μB": 0, "structure": "One Be lies in the sheet's middle plane, in a hollow, with 3 Mo at 2.35 Å and 6 Te at 2.63 Å.", "Bader_charges_e": ["Be +1.51"], "one_electron_levels_in_the_gap_eV": {"HSE06": ["0.20: filled, 63% on Mo, 33% on Te", "0.56 (×2): filled, 66% on Mo, 28% on Te, 7% on Be"], "r²SCAN+rVV10 with spin–orbit coupling": ["0.18 (×2): filled", "0.43 (×2): filled", "0.53 (×2): filled"]}, "charge_correction_eV": 2.59, "nearest_atoms": ["Be 0.00 0.00 0.00", "Mo 0.00 2.35 0.00", "Mo -2.04 -1.18 0.00", "Mo 2.04 -1.18 0.00", "Te -1.74 1.01 -1.70", "Te 1.75 1.01 -1.70", "Te 0.00 -2.01 -1.70", "Te -1.74 1.01 1.69", "Te 0.00 -2.01 1.69", "Te 1.74 1.01 1.69", "Mo 0.00 -4.09 0.00", "Mo -3.54 2.05 0.00", "Mo 3.55 2.05 0.00"]}], "lowest_neutral_shapes_of_the_search": [{"method": "r²SCAN+rVV10, roughly, in the small cell", "above_the_lowest_eV": 0.0, "net_spin_μB": 0, "structure": "One Be lies in the sheet's middle plane, in a hollow, with 3 Mo at 2.17 and 2.35 (×2) Å and 4 Te at 2.52 Å. Of the host's atoms, these have drawn together: Mo–Mo from 3.54 to 3.18 Å (×2)."}, {"method": "r²SCAN+rVV10, roughly, in the small cell", "above_the_lowest_eV": 0.14, "net_spin_μB": 2, "structure": "One Be lies in the sheet's middle plane, in a hollow, with 3 Mo at 2.32 (×2) and 2.34 Å and 6 Te at 2.67 (×4) and 2.68 (×2) Å."}, {"method": "r²SCAN+rVV10, roughly, in the small cell", "above_the_lowest_eV": 1.02, "net_spin_μB": 0, "structure": "One Mo lies in the sheet's middle plane, in a hollow, with 2 Mo at 2.59 and 2.61 Å, 1 Be at 2.68 Å and 6 Te at 2.68 (×2), 2.71 (×2) and 2.88 (×2) Å. One Be lies in the sheet's middle plane, in a hollow, with 4 Te at 2.50 (×2) and 2.59 (×2) Å and 3 Mo at 2.52, 2.60 and 2.68 Å. A site of Mo is empty, and around it Te–Te is 3.53, 3.56 (×2), 3.60, 3.62, 3.66 (×2) and 3.81 (×2) Å, against 3.54 and 3.59 Å in the perfect sheet. Of the host's atoms, these have drawn together: Mo–Mo from 3.54 to 3.19 Å."}, {"method": "r²SCAN+rVV10, roughly, in the small cell", "above_the_lowest_eV": 1.02, "net_spin_μB": 0, "structure": "One Mo lies 0.14 Å from the sheet's middle plane, in a hollow, with 2 Mo at 2.61 and 2.63 Å, 1 Be at 2.66 Å and 6 Te at 2.69 (×2), 2.70, 2.76, 2.89 and 2.93 Å. One Be lies 0.39 Å along the normal and 1.37 Å sideways from a site of Mo, with 3 Te at 2.40 (×2) and 2.42 Å and 3 Mo at 2.49 and 2.67 (×2) Å. From it, that site's other neighbours are 3 Te at 3.06, 3.67 and 4.30 Å."}], "run_times": ["r²SCAN+rVV10 single point in our DFT code (36 atoms): 14 s on 4 vCPUs (AMD EPYC).", "r²SCAN+rVV10 rough relaxations of the search, up to eight in turn, in our DFT code, 18 runs (37 atoms): 48 to 1,268 s each on 4 vCPUs (AMD EPYC 9755).", "relaxations with a learned potential, and not DFT (37 atoms): 10 s on one shared H100.", "r²SCAN+rVV10 single point in our DFT code, 7 runs (108 to 109 atoms): 43 to 341 s each on 16 vCPUs (AMD EPYC, AMD EPYC 9755).", "r²SCAN+rVV10 relaxation in our DFT code, 11 runs (109 atoms): 132 to 1,058 s each on 16 vCPUs (AMD EPYC 9755, Intel Xeon 6975P-C).", "HSE06 single point in our DFT code (108 atoms): 14 s on one H100.", "HSE06 relaxation in our DFT code, 15 runs (109 atoms): 14 to 76 s each on one H100.", "HSE06 search for a lower electronic state in our DFT code, 6 runs (109 atoms): 52 to 69 s each on one H100.", "r²SCAN+rVV10 search for a lower electronic state in our DFT code, 5 runs (109 atoms): 729 to 1,377 s each on 16 vCPUs (AMD EPYC 9755, Intel Xeon 6975P-C).", "screened hybrid single point in our DFT code (108 atoms): 31 s on one H200.", "screened hybrid single point with a search for a lower electronic state in our DFT code, 5 runs (109 atoms): 54 to 147 s each on one H100.", "rev-vdW-DF2 single point in our DFT code (108 atoms): 26 s on 16 vCPUs (AMD EPYC).", "rev-vdW-DF2 relaxation with a search for a lower electronic state in our DFT code, 5 runs (109 atoms): 173 to 645 s each on 16 vCPUs (AMD EPYC 9755).", "r²SCAN+rVV10 spin–orbit single point in our DFT code (108 atoms): 15 s on one H200.", "r²SCAN+rVV10 spin–orbit single point with a search for a lower electronic state in our DFT code, 5 runs (109 atoms): 25 to 62 s each on one H100."]}